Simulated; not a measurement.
{"material": "amorphous Nb₄₄Ti₃₈W₁₁Si₇ oxide", "nominal_atomic_percent": {"Nb": 13.21, "O": 69.97, "Si": 2.1, "Ti": 11.41, "W": 3.3}, "how_its_cells_were_made": "The learned potential PET-MAD-S 1.6 cooled 6 melts of about 100 atoms (starting temperature 3300 to 3800 K) at 72 to 84 K/ps, with its pressure corrected to DFT's, to 45% of their starting temperature, and then to 300 K in a few ps. VASP, in r²SCAN+rVV10 without spin, then relaxed each glass's atoms and volume at 0 K. Springs kept the hot anions from pairing. So fast a quench leaves more disorder than a real glass has, and the composition may really crystallise or unmix.", "cells": 6, "density": {"method": "The volume that VASP's r²SCAN+rVV10 gave after the learned potential's quench.", "known_error": "It was 4% from the measured density (root mean square) in 45 oxide glasses and dense films.", "g_per_cm3": 4.29}, "thermal_conductivity": {"method": "Calculated by the harmonic theory of Allen and Feldman, in r²SCAN+rVV10 without spin, by our plane-wave PAW DFT code. That relaxed each cell's atoms again at its volume, to 0.003 eV/Å, and found its force constants by perturbation theory, at 500 eV and Γ. They were interpolated to 4×4×4 wavevectors, with the long-ranged forces of the Born charges. A mode's diffusivity sums its couplings to the others by the heat flux, and we gave that sum's delta function a Gaussian's standard deviation of 1.1 to 1.2 meV, which is four spacings of the lower half of the modes. The modes have Bose–Einstein statistics, and the structure is frozen at every temperature. Anharmonicity, the long free paths of sound waves, any electrons' heat and a film's interfaces are left out.", "known_error": "It usually reads low, and it failed its check on films. For about 55 bulk oxide glasses at room temperature, it gave a median 0.8 of the measured value, and 0.65 to 1.1 for eight in ten. About a quarter of those were measured as diffusivities, which we multiplied by our own heat capacities. For 19 oxide and nitride films the median was 0.8 too, but that range was 0.5 to 1.6, and it predicted the changes between one laboratory's films no better than assuming none. In–Zn and In–Ga–Zn oxides read 0.45 to 0.75, and no oxide of Hf or Zr could be checked. Other temperatures are nearly unchecked, and the cold values can be much lower still, as Si₃N₄'s was at 100 K.", "numerical_tests": "In tests on three to fourteen oxide cells each, other k-points, a higher cutoff or HSE06 moved the value at 300 K by under 2%. Twice the atoms moved Al₂O₃'s by 2%, and SiO₂'s by −1 ± 8%. VASP's force constants, with our own sum, agreed within 3% in two cells.", "cautions": ["Some of these results are doubtful; see the notes after them."], "at_300_k_w_per_m_k": 0.769, "its_standard_error_over_the_cells": 0.03, "by_cell_at_300_k_w_per_m_k": {"1": 0.65, "2": 0.763, "3": 0.788, "4": 0.805, "5": 0.787, "6": 0.823}, "thermal_diffusivity_at_300_k_mm2_per_s": 0.355, "by_temperature_w_per_m_k": {"100 K": 0.388, "150 K": 0.533, "200 K": 0.637, "250 K": 0.713, "300 K": 0.769, "400 K": 0.844, "500 K": 0.888, "600 K": 0.915}, "notes_on_the_results": {"cautions": ["In cells 1, 2, 3 and 6, some interpolated modes away from Γ are imaginary, and are left out.", "In cell 6, halving or doubling the Gaussian changes the value at 100 K by 11%."]}}, "minimum_thermal_conductivity": {"method": "Cahill and Pohl's formula, for comparison, with the speeds of sound from Voigt's averages of VASP's r²SCAN+rVV10 elastic constants. For those a learned potential proposed how the ions follow a strain.", "known_error": "For about 75 oxides and nitrides, the value at 300 K was a median 1.0 times the measured one, and 0.7 to 1.6 for eight in ten. Such cells' Young's moduli average about a fifth under the measured ones, so the speeds are probably a tenth low.", "longitudinal_and_transverse_speeds_km_per_s": [4.64, 2.56], "at_300_k_w_per_m_k": 0.86, "at_high_temperature_w_per_m_k": 0.94}, "thermodynamics": {"method": "Our harmonic sums over the same r²SCAN+rVV10 modes of our DFT code, at constant volume.", "known_error": "They weren't checked against measurements. They leave out anharmonicity, expansion, the glass transition and the configurational entropy.", "heat_capacity_j_per_g_k": {"100 K": 0.201, "150 K": 0.308, "200 K": 0.392, "250 K": 0.456, "300 K": 0.504, "400 K": 0.569, "500 K": 0.608, "600 K": 0.632}, "vibrational_entropy_at_300_k_j_per_k_and_mole_of_atoms": 18.5, "zero_point_energy_mev_per_atom": 75.4}, "vibrations": {"method": "Our sums over the same harmonic r²SCAN+rVV10 modes and Allen–Feldman diffusivities of our DFT code, with the cells pooled. A participation ratio is 1 where all atoms share a mode's energy equally.", "known_error": "They weren't checked against measurements. In four cells of various glasses, VASP's wavenumbers agreed within about 5 cm⁻¹ (root mean square). So small a cell describes the lowest band poorly, and overstates a localised mode's participation ratio.", "columns": ["per cent of the modes", "their mean diffusivity in mm²/s", "per cent of the conductivity at 300 K", "their mean participation ratio at Γ", "per cent of the infrared intensity at Γ, by the Born charges of every cell"], "by_wavenumber_per_cm": {"0 to 100": [8.0, 0.641, 19.9, 0.3, 0.6], "100 to 200": [16.3, 0.43, 26.2, 0.42, 4.3], "200 to 300": [17.6, 0.35, 21.3, 0.45, 11.3], "300 to 400": [14.3, 0.276, 12.3, 0.4, 13.6], "400 to 500": [12.2, 0.225, 7.4, 0.32, 15.3], "500 to 600": [8.9, 0.227, 4.6, 0.25, 17.6], "600 to 700": [8.2, 0.242, 3.7, 0.24, 18.6], "700 to 800": [4.5, 0.318, 2.1, 0.22, 9.7], "800 to 900": [4.4, 0.325, 1.6, 0.22, 4.8], "900 to 1000": [4.3, 0.228, 0.9, 0.16, 3.1], "1000 to 1100": [1.3, 0.105, 0.1, 0.06, 1.1]}}, "dielectric_response": {"method": "Perturbation theory in r²SCAN+rVV10 by our DFT code, on a shifted 2×2×2 mesh, with the ions' part from the harmonic modes at Γ. One soft mode can dominate that part in a cell, so these are medians over every cell.", "known_error": "These weren't themselves checked against measurements. In 356 oxide cells both constants were a median 2% above those of a method in VASP, whose static constant erred by about 25% against measured oxides. That one was 1.6 to 1.8 times too high for five of nine films with much La or Zr, and only 0.4 to 0.6 of the four highest measured constants, those of Nb₂O₅, SrTa₂O₆, LaLuO₃ and a bismuth borate.", "electronic_dielectric_constant": 4.53, "static_dielectric_constant": 21.3, "mean_born_charges_e": {"Nb": 6.29, "O": -2.46, "Si": 4.34, "Ti": 5.22, "W": 6.1}}, "run_times": ["r²SCAN+rVV10 relaxation, perturbation theory with a field and Allen–Feldman sums in our DFT code, 6 runs (97 to 103 atoms): 539 to 723 s each on 16 vCPUs (AMD EPYC, Intel Xeon)."]}